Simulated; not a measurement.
{"formula": "Y2TiNbGe2", "space_group": "P-4m2", "property": "electric field gradients and quadrupole couplings", "method": {"name": "r²SCAN", "program": "dft", "known_error": "In our tests on 74 crystals, none a known magnet or with a U, 83 quadrupole couplings lay typically 10% from the measured ones, but small ones can be far off, and in four salts with nearly degenerate d orbitals Fe's Mössbauer splittings were mostly 1.6 to 3 times too large."}, "notes": ["The gradients are for atoms at rest. Vzz is the tensor's principal value of largest size. A coupling is the size of eQVzz/h, for the isotope's tabulated quadrupole moment Q (Stone, IAEA, INDC(NDS)-0833, 2021).", "The gradients are those of the magnetic state, whose order, uneven filling of the orbitals or slight distortion can give a site a gradient or an asymmetry that the structure's symmetry forbids. Where it makes a site's atoms differ, the largest is given. An NQR line leaves out the hyperfine field of that order, which would split it.", "The remaining notes are on the crystal's structure and ground state.", "r²SCAN can give a metal moments that are too large, or that the real one lacks, and can choose the wrong order."], "caution": "Some of these results are doubtful; see the notes after them.", "structure": {"cell": {"a": 4.023, "c": 7.807}, "sites": [["Y", "2g", 0, 0.5, 0.3474], ["Ti", "1a", 0, 0, 0], ["Nb", "1b", 0.5, 0.5, 0], ["Ge", "2g", 0, 0.5, 0.7574]], "relaxed_in": "r²SCAN", "starting_structure": "a calculated one from the Open Quantum Materials Database"}, "values": {"sites": {"Y": {"Vzz_1e21_V_per_m2": -2.81, "asymmetry": 0.07}, "Ti": {"Vzz_1e21_V_per_m2": 1.67, "asymmetry": 0.0, "isotope": "49Ti", "quadrupole_coupling_size_MHz": 9.97, "highest_NQR_line_MHz": 2.14}, "Nb": {"Vzz_1e21_V_per_m2": -1.83, "asymmetry": 0.0, "Vzz_axis": "along c", "isotope": "93Nb", "quadrupole_coupling_size_MHz": 14.1, "highest_NQR_line_MHz": 2.35}, "Ge": {"Vzz_1e21_V_per_m2": 0.96, "asymmetry": 0.33, "isotope": "73Ge", "quadrupole_coupling_size_MHz": 4.54, "highest_NQR_line_MHz": 0.75}}}, "ground_state": {"method": "r²SCAN", "program": "dft", "energy_above_hull_meV_per_atom": 12, "magnetic_order": "antiferromagnetic"}, "notes_on_the_results": {"notes": ["By Löwdin's projections, Nb's d orbitals hold 4.44 electrons, and dxy + dx²−y² − (dxz + dyz)/2 − dz² is +0.23, with z along the axis of Vzz. These counts move charge from anions to cations, so they compare only between sites with like neighbours, and to about 0.03 electron. A positive imbalance makes Vzz more positive, but uneven p orbitals, which aren't counted, often outweigh it.", "At Y, Ti and Ge, a coarser mesh of k-points may change the gradient by up to a quarter, or by 0.04 × 10²¹ V/m² where it is small."]}, "run_times": {"this_property": ["r²SCAN single point with electric field gradients, 2 runs (12 atoms, spin-polarised): 34 s (392 k-points) and 47 s (726 k-points) on 16 vCPUs (AMD EPYC).", "r²SCAN single point (12 atoms, 392 k-points, spin-polarised): 44 s on 16 vCPUs (AMD EPYC).", "Together these used 33 vCPU-minutes."]}}